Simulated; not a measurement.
{"subject": "A step of wet etching: the Ga–P bond of Ga(OH)₂(H₂O)–PH₂, attacked in water by OH⁻, with 6 further water molecules", "context": "The cluster is a free molecule that stands for one site of GaP, with no lattice to hold it. A metal starts with at most four neighbours here, fewer than it has in many solids, and so may react far more easily than its film. Its levels include its uptake of water, which is taken to be fast, so they aren't like for like with a nonmetal's. It can take up only the case's own few waters, which it shares with any second metal, so it may still have too few. The etchant is met in TMAH, KOH and ammonia baths. Clusters and etchants are crossed systematically, so this needn't be a workable etch, and one step's rate isn't a film's etch rate.", "cluster_smiles": "[OH][Ga:1]([OH])(<-[OH2])[PH2:2]", "etchant_smiles": "[OH-:3]", "numbered_atoms": "1 is the centre, 2 leaves it, and 3 or an atom like it attacks. Protons on N, O, S and halogens are free to move, so the names are of the starting forms.", "total_charge": -1, "method": {"search": "A learned potential (OrbMol-v2), with a correction for the solvent that we fitted to DFT, searched at random for the complexes, intermediates and saddles, with protons passing directly or by way of the other molecules. It kept only paths on which the named etchant breaks the named bond, though a water may bind the centre too, and which leave the cluster's other bonds whole. So an attack by another of the molecules, on another bond or on a capping group may be faster. Most of that search ran on a quicker network that we taught to copy the potential, which then refined the lowest. A second search tried more of the waters on each metal, and other ways of sharing them and their protons, at the minima and saddles of the likelier paths, and a third did so again at those that then seemed to decide the barrier. DFT converged those that seemed clearly lower, and ωB97M-V chose among them. B3LYP-D4 binds each of a metal's ligands about 10 kJ/mol more weakly than ωB97M-V. That, and its liking for H₃O⁺, were then allowed for in choosing those forms, the paths and the side wells. All structures are closed shells, so no path by way of radicals, or of the solid's own electrons and holes, was searched.", "structures_and_vibrations": "B3LYP-D4 in PySCF, in a C-PCM continuum of water with SMD's radii (but at least 2 Å for metals), then converged the lowest candidates, followed each saddle downhill to both its ends by relaxations in short steps, and gave the vibrations, by differences of its forces. Its basis is def2-SVP on H to F, and def2-TZVP on heavier atoms without the main groups' f functions, with diffuse functions on N, chalcogens and halogens. Every structure, vibration and energy here is from DFT or beyond. ", "energies": "Final energies are single points by PySCF, in the def2-TZVPD basis with density fitting, in SMD's continuum of water at 25 °C, with SMD18's radii for Br and I and at least 2 Å for each metal. Elements past Kr have def2's scalar-relativistic core potentials, and there is no other relativity, no spin–orbit coupling and no counterpoise correction. The second continuum is C-PCM, with 1.2 times the van der Waals radii (1.32 Å for H, and at least 2.4 Å for metals) and no surface tensions. The values in a vacuum are on the same structures. There most ions with two or more negative charges don't bind their last electrons, which only the basis holds in. CCSD(T) is a composite estimate of its basis limit in a vacuum, with ωB97M-V's solvation energy added: Hartree–Fock in quadruple zeta, MP2's correlation extrapolated from triple and quadruple zeta (both by PySCF), and Psi4's DLPNO-CCSD(T) less its local MP2 in triple zeta, with its normal cut-offs, but for a tight one on pairs and looser ones on triples. The bases are jun-cc-pV(n+d)Z for H, B to F and Al to Cl, cc-pwCVnZ for the d block, and aug-cc-pwCVnZ less its highest diffuse shell for the heavier p block, with core potentials from Cu on. The d block's outer cores and the heavier p block's d shells are correlated, and other cores are frozen. On 14 small reactions of ours, the local approximation was 0.014 eV (0.6% of their mean size) from canonical CCSD(T) on average, and at most 0.04 eV (3%), and bound every complex a little too weakly.", "charges_and_bond_orders": "Charges, Wiberg's bond orders (both in intrinsic atomic orbitals) and frontier levels are ωB97M-V's in SMD. Atoms are numbered by their lines in that point's own structure, and angles are in degrees.", "free_energies": "A free energy adds to each method's energy the zero-point and thermal terms of a rigid rotor and harmonic oscillator, with Grimme's free-rotor entropy for soft modes, at 1 mol/L. Each state is the lowest arrangement that was found for it, with no symmetry number or entropy of conformers, so values are for one bond. Changes of conformer and of hydrogen bonds, the moves of protons away from an intermediate's centre or within the reactants' and products' complexes, and a metal's uptake of water are all taken to be fast.", "barriers_and_rates": "The barrier is the largest rise in free energy along the path, from the separate reactants, their complex, or any intermediate that is reached before that rise's top. B3LYP-D4, with estimated thermal terms, judges which minima off the path are so reached. But where such a minimum seemed deep enough to raise the barrier, and its way in lay within about 30 kJ/mol of that top, ωB97M-V at 25 °C settles it for all methods. Every method's barrier is along the path that is lowest by ωB97M-V, which needn't be its own lowest. Rates are Eyring's, with no tunnelling or recrossing. The continuum is that of pure water at 25 °C at every temperature, which is a rough stand-in for a hot or concentrated bath, and its own entropy is counted in the energy. Bringing molecules together costs a gas's entropy here, so a barrier from the separate reactants probably grows too fast with temperature, by roughly 15 kJ/mol in 100 K, and these rates give no reliable activation energy."}, "known_errors": "These calculations missed their check against measurements, in every method. On 31 measured rates of molecules in water, ωB97M-V's barriers are 13 kJ/mol (17%) off on average, which is over a hundredfold in rate. It orders 49 of 53 clearly different pairs of molecules' rates rightly, but its differences are about as far off as the measured ones are large. Against 19 etch rates of Si, Ge and their compounds, each taken as one site's barrier, it's 27 kJ/mol (30%) off, and orders only 16 of 21 clear pairs rightly, so it doesn't predict selectivities. Its 22 activation energies are 30 kJ/mol (51%) too low on average. No molecule tested an oxidation, fluoride's attack on Si, or any bond of Si or Ge but Si–O, and nothing tested HfO₂, ZrO₂, a low-k film or any III–V compound but AlN. For metals, ωB97M-V's barriers are 15 kJ/mol (29%) too low on average for eight exchanges on dissolved Al and Ga. Against nine etch rates of metals' oxides they are 44 (54%) too low, and order only 8 of 14 clear pairs rightly. Water's own path also runs in such a bath, so a barrier above water's doesn't mean that this etchant slows the step. In our own tests, three new searches in place of the one, with an earlier and less thorough way of following them up, moved 102 barriers by 4 kJ/mol (6%) on average, 13 of them by over 10, and by at most 26. Converging and vibrating the structures again in a triple-zeta basis on every atom moved 21 smaller cases' barriers by 1.2 kJ/mol (1.4%) on average, and by at most 4. The forces leave out the grid's response. Adding it, on a finer grid, moved 34 structures' free energies by 0.3 kJ/mol on average (0.4% of a typical barrier), and by at most 3.", "separate_reactants": {"about": "The zero of every level is the cluster alone at 1 mol/L, and the etchant together with its waters at 1 mol/L, each in the continuum. Its metal has taken up no more water there, so the other levels include any that it then binds. The etchant's waters are arranged as in a further search, for forms with fewer hydrogen bonds, whose softer vibrations lower the free energy. ", "cluster": {"centre": "Ga2", "centre's_charge": 1.12, "centre's_neighbours": [{"atoms": "Ga2–P5", "group": "PH₂, which leaves", "length_ang": 2.334, "bond_order": 0.93, "charge": -0.23}, {"atoms": "Ga2–O1", "group": "OH", "length_ang": 1.851, "bond_order": 0.69, "charge": -0.94, "hydrogen_bonds_accepted": 0, "angle_from_the_leaving_atom": 122}, {"atoms": "Ga2–O3", "group": "OH", "length_ang": 1.849, "bond_order": 0.69, "charge": -0.94, "hydrogen_bonds_accepted": 0, "angle_from_the_leaving_atom": 123}, {"atoms": "Ga2–O4", "group": "OH₂", "length_ang": 2.085, "bond_order": 0.33, "charge": -0.68, "hydrogen_bonds_accepted": 0, "angle_from_the_leaving_atom": 106}], "highest_filled_eV": -9.185, "lowest_empty_eV": 0.52}, "etchant_with_its_waters": {"molecules": "OH⁻ + 6 H₂O", "highest_filled_eV": -10.06}}, "mechanism": "hydrolysis, in which the metal's uptake of water isn't counted as a step of its own", "lowest_path_found": [{"point": "the reactants' complex", "molecules": "GaH₅PO₃⁻ + 7 H₂O", "free_energy_at_25_C_kJ_per_mol": {"ωB97M-V": -50.0, "PBE0-D3(BJ)": -56.9, "r²SCAN-D4": -58.9, "LC-ωPBE-D3(BJ)": -44.6, "ωB97M-V in C-PCM": -73.8}, "energy_without_thermal_terms_by_ωB97M-V_kJ_per_mol": -144.8, "centre": "Ga2", "centre's_charge": 1.09, "centre's_neighbours": [{"atoms": "Ga2–P5", "group": "PH₂, which leaves", "length_ang": 2.354, "bond_order": 0.91, "charge": -0.26}, {"atoms": "Ga2–O1", "group": "OH", "length_ang": 1.89, "bond_order": 0.61, "charge": -0.9, "hydrogen_bonds_accepted": 1, "angle_from_the_leaving_atom": 113}, {"atoms": "Ga2–O3", "group": "OH", "length_ang": 1.896, "bond_order": 0.58, "charge": -0.86, "hydrogen_bonds_accepted": 2, "angle_from_the_leaving_atom": 112}, {"atoms": "Ga2–O4", "group": "OH", "length_ang": 1.893, "bond_order": 0.58, "charge": -0.85, "hydrogen_bonds_accepted": 2, "angle_from_the_leaving_atom": 118}]}, {"point": "saddle 1", "what": "Between the two ends of its descents, Ga2–P5 breaks.", "unstable_mode_per_cm": "56i", "that_mode_mostly_changes": ["Ga2–P5"], "free_energy_at_25_C_kJ_per_mol": {"ωB97M-V": 33.6, "PBE0-D3(BJ)": 27.6, "r²SCAN-D4": 23.9, "LC-ωPBE-D3(BJ)": 40.1, "ωB97M-V in C-PCM": 11.3}, "energy_without_thermal_terms_by_ωB97M-V_kJ_per_mol": -45.5, "centre": "Ga2", "centre's_charge": 1.31, "centre's_neighbours": [{"atoms": "Ga2–P5", "group": "PH₂, which leaves", "length_ang": 3.514, "bond_order": 0.15, "charge": -0.71}, {"atoms": "Ga2–O1", "group": "OH", "length_ang": 1.852, "bond_order": 0.65, "charge": -0.88, "hydrogen_bonds_accepted": 1, "angle_from_the_leaving_atom": 76}, {"atoms": "Ga2–O3", "group": "OH", "length_ang": 1.854, "bond_order": 0.65, "charge": -0.88, "hydrogen_bonds_accepted": 1, "angle_from_the_leaving_atom": 88}, {"atoms": "Ga2–O4", "group": "OH", "length_ang": 1.859, "bond_order": 0.61, "charge": -0.86, "hydrogen_bonds_accepted": 2, "angle_from_the_leaving_atom": 68}, {"atoms": "Ga2–O12", "group": "OH₂", "length_ang": 1.946, "bond_order": 0.46, "charge": -0.73, "hydrogen_bonds_accepted": 0, "angle_from_the_leaving_atom": 167}]}, {"point": "intermediate 1", "what": "an intermediate with the bond broken, and no new group other than water on the metal", "molecules": "GaH₅O₄ + H₂P⁻ + 6 H₂O", "free_energy_at_25_C_kJ_per_mol": {"ωB97M-V": 25.6, "PBE0-D3(BJ)": 18.1, "r²SCAN-D4": 13.8, "LC-ωPBE-D3(BJ)": 30.2, "ωB97M-V in C-PCM": 9.2}, "energy_without_thermal_terms_by_ωB97M-V_kJ_per_mol": -53.6, "centre": "Ga2", "centre's_charge": 1.36, "centre's_neighbours": [{"atoms": "Ga2–P5", "group": "PH₂, which leaves", "length_ang": 4.227, "bond_order": 0, "charge": -0.65}, {"atoms": "Ga2–O1", "group": "OH", "length_ang": 1.858, "bond_order": 0.64, "charge": -0.89, "hydrogen_bonds_accepted": 1, "angle_from_the_leaving_atom": 146}, {"atoms": "Ga2–O3", "group": "OH", "length_ang": 1.839, "bond_order": 0.68, "charge": -0.9, "hydrogen_bonds_accepted": 1, "angle_from_the_leaving_atom": 92}, {"atoms": "Ga2–O4", "group": "OH", "length_ang": 1.847, "bond_order": 0.67, "charge": -0.89, "hydrogen_bonds_accepted": 1, "angle_from_the_leaving_atom": 77}, {"atoms": "Ga2–O9", "group": "OH₂", "length_ang": 1.938, "bond_order": 0.46, "charge": -0.74, "hydrogen_bonds_accepted": 0, "angle_from_the_leaving_atom": 43}], "imaginary_modes_counted_as_real_per_cm": ["20i"]}, {"point": "saddle 2", "what": "Between the two ends of its descents, H25 moves from O9 to P5.", "unstable_mode_per_cm": "990i", "that_mode_mostly_changes": ["P5–H25", "O9–H25"], "free_energy_at_25_C_kJ_per_mol": {"ωB97M-V": 23.6, "PBE0-D3(BJ)": 14.6, "r²SCAN-D4": 6.2, "LC-ωPBE-D3(BJ)": 26.6, "ωB97M-V in C-PCM": 6.1}, "energy_without_thermal_terms_by_ωB97M-V_kJ_per_mol": -47.7, "note": "By ωB97M-V, with the thermal terms, it lies under a neighbouring minimum, and so is no barrier from that side.", "centre": "Ga2", "centre's_charge": 1.35, "centre's_neighbours": [{"atoms": "Ga2–P5", "group": "PH₂, which leaves", "length_ang": 4.135, "bond_order": 0, "charge": -0.51}, {"atoms": "Ga2–O1", "group": "OH", "length_ang": 1.866, "bond_order": 0.64, "charge": -0.89, "hydrogen_bonds_accepted": 1, "angle_from_the_leaving_atom": 143}, {"atoms": "Ga2–O3", "group": "OH", "length_ang": 1.849, "bond_order": 0.65, "charge": -0.91, "hydrogen_bonds_accepted": 1, "angle_from_the_leaving_atom": 92}, {"atoms": "Ga2–O4", "group": "OH", "length_ang": 1.853, "bond_order": 0.66, "charge": -0.89, "hydrogen_bonds_accepted": 1, "angle_from_the_leaving_atom": 79}, {"atoms": "Ga2–O9", "group": "OH₂", "length_ang": 1.907, "bond_order": 0.51, "charge": -0.78, "hydrogen_bonds_accepted": 0, "angle_from_the_leaving_atom": 41}], "other_changing_bonds": [{"atoms": "P5–H25", "length_ang": 1.813, "bond_order": 0.46}, {"atoms": "O9–H25", "length_ang": 1.174, "bond_order": 0.45}]}, {"point": "the products' complex", "molecules": "GaH₄O₄⁻ + H₃P + 6 H₂O", "free_energy_at_25_C_kJ_per_mol": {"ωB97M-V": -58.3, "PBE0-D3(BJ)": -51.1, "r²SCAN-D4": -59.4, "LC-ωPBE-D3(BJ)": -53.0, "ωB97M-V in C-PCM": -72.7}, "energy_without_thermal_terms_by_ωB97M-V_kJ_per_mol": -135.5, "centre": "Ga2", "centre's_charge": 1.33, "centre's_neighbours": [{"atoms": "Ga2–P5", "group": "PH₃, which leaves", "length_ang": 4.014, "bond_order": 0, "charge": 0.04}, {"atoms": "Ga2–O1", "group": "OH", "length_ang": 1.871, "bond_order": 0.6, "charge": -0.86, "hydrogen_bonds_accepted": 2}, {"atoms": "Ga2–O3", "group": "OH", "length_ang": 1.869, "bond_order": 0.62, "charge": -0.9, "hydrogen_bonds_accepted": 1}, {"atoms": "Ga2–O4", "group": "OH", "length_ang": 1.873, "bond_order": 0.59, "charge": -0.85, "hydrogen_bonds_accepted": 2}, {"atoms": "Ga2–O11", "group": "OH", "length_ang": 1.857, "bond_order": 0.68, "charge": -0.94, "hydrogen_bonds_accepted": 0}]}], "barrier": {"at_25_C_kJ_per_mol": {"ωB97M-V": 83.7, "PBE0-D3(BJ)": 84.6, "r²SCAN-D4": 82.8, "LC-ωPBE-D3(BJ)": 84.7, "ωB97M-V in C-PCM": 85.1}, "range_over_the_methods_kJ_per_mol": 2.3, "that_range_as_percent_of_ωB97M-V's_barrier": 3, "by_ωB97M-V_it_runs": "from the reactants' complex to saddle 1", "its_parts_by_ωB97M-V_kJ_per_mol": {"energy_in_a_vacuum": 112.7, "the_continuum": -13.4, "zero_point_energy": -11.0, "thermal_enthalpy": 2.2, "minus_T_times_entropy": -6.8}, "the_same_rise_by_the_structures'_B3LYP-D4_kJ_per_mol": 94.0}, "rates": [{"celsius": 25, "barrier_by_ωB97M-V_kJ_per_mol": 83.7, "log10_of_the_rate_per_second_with_1_mol_per_L_of_etchant": {"ωB97M-V": -1.9, "PBE0-D3(BJ)": -2.0, "r²SCAN-D4": -1.7, "LC-ωPBE-D3(BJ)": -2.0, "ωB97M-V in C-PCM": -2.1}}, {"celsius": 80, "barrier_by_ωB97M-V_kJ_per_mol": 82.7, "log10_of_the_rate_per_second_with_1_mol_per_L_of_etchant": {"ωB97M-V": 0.6, "PBE0-D3(BJ)": 0.5, "r²SCAN-D4": 0.8, "LC-ωPBE-D3(BJ)": 0.5, "ωB97M-V in C-PCM": 0.4}}], "another_path": {"mechanism": "hydrolysis, in which the metal's uptake of water isn't counted as a step of its own", "points": ["the reactants' complex", {"point": "saddle 3", "what": "Between the two ends of its descents, H30 moves from O12 to P5.", "unstable_mode_per_cm": "282i", "that_mode_mostly_changes": ["O12–H30"], "free_energy_at_25_C_kJ_per_mol": {"ωB97M-V": 51.6, "PBE0-D3(BJ)": 38.5, "r²SCAN-D4": 31.6, "LC-ωPBE-D3(BJ)": 40.9, "ωB97M-V in C-PCM": 43.8}, "energy_without_thermal_terms_by_ωB97M-V_kJ_per_mol": -23.9, "centre": "Ga2", "centre's_charge": 1.2, "centre's_neighbours": [{"atoms": "Ga2–P5", "group": "PH₃, which leaves", "length_ang": 2.391, "bond_order": 0.7, "charge": 0.15}, {"atoms": "Ga2–O1", "group": "OH", "length_ang": 1.85, "bond_order": 0.7, "charge": -0.93, "hydrogen_bonds_accepted": 0, "angle_from_the_leaving_atom": 114}, {"atoms": "Ga2–O3", "group": "OH", "length_ang": 1.864, "bond_order": 0.63, "charge": -0.86, "hydrogen_bonds_accepted": 2, "angle_from_the_leaving_atom": 106}, {"atoms": "Ga2–O6", "group": "OH", "length_ang": 1.875, "bond_order": 0.59, "charge": -0.86, "hydrogen_bonds_accepted": 2, "angle_from_the_leaving_atom": 107}], "other_changing_bonds": [{"atoms": "P5–H30", "length_ang": 1.501, "bond_order": 0.79}, {"atoms": "O12–H30", "length_ang": 1.568, "bond_order": 0.17}]}, {"point": "intermediate 2", "what": "an intermediate with the bond whole, and no new group other than water on the metal", "molecules": "GaH₇PO₄⁻ + 6 H₂O", "free_energy_at_25_C_kJ_per_mol": {"ωB97M-V": 3.0, "PBE0-D3(BJ)": 6.5, "r²SCAN-D4": -9.2, "LC-ωPBE-D3(BJ)": 3.3, "ωB97M-V in C-PCM": -11.5}, "energy_without_thermal_terms_by_ωB97M-V_kJ_per_mol": -77.9, "centre": "Ga2", "centre's_charge": 1.16, "centre's_neighbours": [{"atoms": "Ga2–P5", "group": "PH₃, which leaves", "length_ang": 2.576, "bond_order": 0.51, "charge": 0.26}, {"atoms": "Ga2–O1", "group": "OH", "length_ang": 1.954, "bond_order": 0.5, "charge": -0.86, "hydrogen_bonds_accepted": 2, "angle_from_the_leaving_atom": 88}, {"atoms": "Ga2–O3", "group": "OH", "length_ang": 1.963, "bond_order": 0.51, "charge": -0.91, "hydrogen_bonds_accepted": 1, "angle_from_the_leaving_atom": 86}, {"atoms": "Ga2–O6", "group": "OH", "length_ang": 1.894, "bond_order": 0.6, "charge": -0.89, "hydrogen_bonds_accepted": 1, "angle_from_the_leaving_atom": 116}, {"atoms": "Ga2–O12", "group": "OH", "length_ang": 1.899, "bond_order": 0.6, "charge": -0.89, "hydrogen_bonds_accepted": 1, "angle_from_the_leaving_atom": 114}]}, {"point": "saddle 4", "what": "Between the two ends of its descents, Ga2–P5 breaks.", "unstable_mode_per_cm": "56i", "that_mode_mostly_changes": ["Ga2–P5"], "free_energy_at_25_C_kJ_per_mol": {"ωB97M-V": -2.8, "PBE0-D3(BJ)": 7.2, "r²SCAN-D4": -7.5, "LC-ωPBE-D3(BJ)": -0.6, "ωB97M-V in C-PCM": -7.3}, "energy_without_thermal_terms_by_ωB97M-V_kJ_per_mol": -74.1, "note": "By ωB97M-V, with the thermal terms, it lies under a neighbouring minimum, and so is no barrier from that side.", "centre": "Ga2", "centre's_charge": 1.19, "centre's_neighbours": [{"atoms": "Ga2–P5", "group": "PH₃, which leaves", "length_ang": 2.768, "bond_order": 0.39, "charge": 0.21}, {"atoms": "Ga2–O1", "group": "OH", "length_ang": 1.921, "bond_order": 0.54, "charge": -0.85, "hydrogen_bonds_accepted": 2, "angle_from_the_leaving_atom": 81}, {"atoms": "Ga2–O3", "group": "OH", "length_ang": 1.885, "bond_order": 0.61, "charge": -0.9, "hydrogen_bonds_accepted": 1, "angle_from_the_leaving_atom": 107}, {"atoms": "Ga2–O6", "group": "OH", "length_ang": 1.911, "bond_order": 0.59, "charge": -0.91, "hydrogen_bonds_accepted": 1, "angle_from_the_leaving_atom": 84}, {"atoms": "Ga2–O12", "group": "OH", "length_ang": 1.912, "bond_order": 0.55, "charge": -0.85, "hydrogen_bonds_accepted": 2, "angle_from_the_leaving_atom": 133}]}, "the products' complex"], "barrier_at_25_C_kJ_per_mol": {"ωB97M-V": 101.6, "PBE0-D3(BJ)": 95.4, "r²SCAN-D4": 90.5, "LC-ωPBE-D3(BJ)": 85.5, "ωB97M-V in C-PCM": 117.6}}, "net_reaction": {"about": "That bond's reaction with the neutral reagent, between separate molecules in the continuum with no explicit water, each at 1 mol/L but for water, which is pure. Against eight measured equilibria, ωB97M-V's net reactions are 28 kJ/mol (109%) too favourable for the four in which HF replaces a borate's OH, and 6 (47%) off on average for the rest.", "smiles": "O + [OH][Ga]([OH])(<-[OH2])[PH2] >> P + [OH][Ga]([OH])([OH])<-[OH2]", "free_energy_at_25_C_kJ_per_mol": {"ωB97M-V": -19.5, "PBE0-D3(BJ)": -9.1, "r²SCAN-D4": -17.5, "LC-ωPBE-D3(BJ)": -17.4, "CCSD(T)": -17.9, "ωB97M-V in C-PCM": -21.0}, "energy_without_thermal_terms_by_ωB97M-V_kJ_per_mol": -0.2}, "starts_in_the_search": 9285, "series": ["Ga(OH)₂(H₂O) bound to an element of group V, in which what changes is the group that leaves", "M(OH)₂(H₂O)–PH₂, in which what changes is the element M", "Ga(OH)₂(H₂O)–PH₂ with each etchant"], "structures_ang": {"the separate cluster": ["O -1.151 -0.376 1.801", "Ga -0.416 0.372 0.276", "O -0.012 2.095 0.812", "O 1.518 -0.405 0.326", "P -1.247 -0.120 -1.848", "H -1.547 -1.241 1.620", "H 0.282 2.644 0.070", "H 1.588 -1.322 0.006", "H 1.930 -0.399 1.209", "H -0.044 0.250 -2.509", "H -0.902 -1.498 -1.764"], "the reactants' complex": ["O 2.154 1.941 0.800", "Ga 1.876 0.903 -0.755", "O 0.154 1.333 -1.424", "O 1.605 -0.833 -0.050", "P 3.563 1.171 -2.375", "O -1.853 -2.181 1.472", "O -1.520 -0.658 -2.270", "O 0.295 -0.838 2.344", "O -0.250 -2.667 -0.824", "O -0.016 1.911 2.421", "O -1.824 2.006 0.329", "O -3.260 -0.364 -0.105", "H 2.469 2.830 0.579", "H 0.218 2.013 -2.111", "H 2.455 -1.285 0.062", "H 0.811 -0.854 1.496", "H 4.551 0.467 -1.632", "H 3.172 0.035 -3.136", "H -2.187 -2.790 2.147", "H -1.099 -1.454 -1.869", "H -0.904 0.076 -2.016", "H 0.122 0.124 2.485", "H -1.099 -1.680 1.894", "H 0.461 -2.024 -0.568", "H -0.850 -2.669 -0.048", "H 0.801 1.992 1.859", "H -0.749 1.977 1.763", "H -1.100 1.807 -0.320", "H -2.402 1.210 0.275", "H -2.737 -0.480 -0.934", "H -2.859 -1.017 0.512"], "saddle 1": ["O 1.445 1.978 0.515", "Ga 0.581 0.653 -0.447", "O 0.742 0.777 -2.289", "O 0.707 -1.101 0.159", "P 3.918 -0.442 -0.326", "O -1.692 0.908 2.465", "O 0.402 2.625 2.900", "O -0.396 -1.510 2.584", "O -1.147 -2.753 -0.871", "O -2.724 -0.587 -1.504", "O -1.428 0.247 -3.772", "O -1.287 1.075 -0.102", "H 2.379 1.715 0.587", "H 1.155 1.612 -2.555", "H 1.683 -1.261 0.109", "H 0.076 -1.380 1.717", "H 4.314 -1.522 0.521", "H 3.931 -1.242 -1.508", "H -1.003 1.566 2.732", "H 0.820 2.422 2.016", "H 0.179 3.567 2.866", "H 0.305 -1.540 3.252", "H -1.266 0.029 2.622", "H -0.412 -2.203 -0.488", "H -1.457 -3.305 -0.139", "H -2.259 -1.430 -1.279", "H -2.360 -0.342 -2.392", "H -0.592 0.446 -3.264", "H -1.188 -0.461 -4.388", "H -1.909 0.449 -0.608", "H -1.518 1.011 0.887"], "intermediate 1": ["O -2.661 0.723 0.872", "Ga -1.423 -0.598 0.453", "O -1.004 -0.545 -1.337", "O -1.872 -2.347 0.840", "P 2.295 -2.365 1.415", "O 1.590 -1.196 -1.721", "O 1.965 1.569 -1.590", "O -0.704 2.141 -2.204", "O 0.101 -0.187 1.578", "O -0.088 -4.091 -0.309", "O -1.469 3.028 0.252", "O 1.079 2.164 0.956", "H -2.936 0.673 1.801", "H -0.980 0.372 -1.684", "H -1.947 -2.505 1.793", "H 1.865 -1.660 -0.908", "H 3.509 -1.804 1.904", "H 2.050 -3.163 2.568", "H 0.618 -1.029 -1.586", "H 1.089 1.828 -1.954", "H 1.948 0.583 -1.621", "H -1.045 2.604 -1.399", "H -1.151 2.547 -2.962", "H 0.519 0.715 1.373", "H 0.875 -0.898 1.570", "H -0.728 -3.467 0.116", "H 0.785 -3.740 -0.055", "H -2.000 2.233 0.544", "H -1.990 3.813 0.477", "H 1.481 1.985 0.069", "H 0.230 2.617 0.752"], "saddle 2": ["O -2.593 0.709 1.018", "Ga -1.373 -0.606 0.505", "O -0.969 -0.574 -1.300", "O -1.869 -2.358 0.845", "P 2.282 -2.278 1.477", "O 1.616 -1.201 -1.726", "O 1.969 1.570 -1.595", "O -0.712 2.138 -2.149", "O 0.124 -0.218 1.619", "O -0.084 -4.094 -0.292", "O -1.441 3.011 0.326", "O 1.139 2.181 0.981", "H -3.446 0.596 0.572", "H -0.959 0.342 -1.647", "H -1.977 -2.529 1.793", "H 1.916 -1.664 -0.923", "H 3.402 -1.590 2.022", "H 2.007 -3.028 2.654", "H 0.644 -1.042 -1.567", "H 1.082 1.825 -1.934", "H 1.958 0.585 -1.629", "H -1.043 2.594 -1.336", "H -1.160 2.559 -2.898", "H 0.542 0.671 1.417", "H 0.991 -1.010 1.599", "H -0.723 -3.470 0.136", "H 0.789 -3.728 -0.067", "H -1.961 2.211 0.629", "H -1.948 3.793 0.589", "H 1.519 1.990 0.089", "H 0.277 2.615 0.791"], "the products' complex": ["O 2.118 0.869 0.302", "Ga 0.944 0.906 -1.155", "O 1.233 -0.686 -2.090", "O -0.765 0.993 -0.393", "P -1.930 -0.525 -3.563", "O 1.780 -1.290 1.946", "O 1.502 2.641 2.315", "O -1.146 1.729 2.203", "O -0.867 -0.985 2.903", "O 0.864 -2.713 -0.301", "O 1.122 2.411 -2.228", "O -1.586 -1.512 0.345", "H 1.253 -2.324 0.516", "H 0.551 -0.796 -2.775", "H -1.400 1.396 -1.004", "H 1.900 -0.480 1.389", "H -2.804 -1.184 -2.660", "H -2.820 -0.581 -4.668", "H 0.912 -1.170 2.386", "H 1.809 2.053 1.584", "H 3.043 0.883 0.015", "H -1.037 1.520 1.241", "H -1.113 0.844 2.625", "H 0.552 2.399 2.393", "H -1.229 -1.272 2.021", "H 1.032 -2.020 -0.992", "H -2.302 0.785 -3.164", "H -1.302 -1.540 3.567", "H 1.838 2.302 -2.870", "H -1.348 -0.601 0.034", "H -0.805 -2.051 0.080"], "saddle 3": ["O -2.833 -1.062 2.529", "Ga -1.505 -0.541 1.351", "O -2.282 -0.267 -0.321", "O -1.436 3.317 0.478", "P 0.197 -2.188 1.015", "O -0.653 1.045 1.874", "O 1.317 1.098 -1.914", "O 1.756 1.598 0.818", "O -1.014 -1.769 -2.340", "O 3.423 -0.607 0.215", "O -1.356 1.788 -1.875", "O 1.617 -1.549 -1.607", "H -2.469 -1.307 3.393", "H -3.244 -0.379 -0.296", "H -1.197 2.562 1.062", "H -1.407 2.909 -0.417", "H -0.361 -3.478 1.027", "H 1.091 -2.237 2.098", "H -0.603 1.117 2.840", "H 1.511 1.366 -0.989", "H 1.451 0.110 -1.904", "H 1.997 2.486 1.120", "H 0.874 1.398 1.237", "H -1.484 -1.259 -1.645", "H -0.051 -1.678 -2.110", "H 2.819 -0.981 -0.481", "H 2.936 0.182 0.527", "H -0.403 1.536 -1.955", "H -1.747 1.049 -1.348", "H 0.977 -2.026 -0.257", "H 2.076 -2.228 -2.124"], "intermediate 2": ["O 1.171 1.376 -0.759", "Ga -0.606 0.619 -0.468", "O -2.438 -0.086 -0.433", "O 1.314 0.248 2.849", "P -1.502 2.296 -2.207", "O 0.016 -1.027 -1.167", "O 0.230 -2.311 2.587", "O 3.034 -0.029 0.626", "O 1.731 1.179 -3.371", "O -2.277 -2.027 1.396", "O 1.761 -2.503 0.233", "O -0.655 1.243 1.325", "H 1.331 0.334 -3.624", "H -3.065 0.577 -0.110", "H 0.575 0.662 2.322", "H 2.033 0.160 2.183", "H -0.757 3.436 -2.570", "H -1.743 1.740 -3.479", "H -1.501 0.999 1.727", "H -0.656 -2.165 2.180", "H 1.204 2.297 -0.461", "H 2.726 -0.954 0.489", "H 2.385 0.510 0.098", "H -2.374 -1.289 0.721", "H 1.535 1.261 -2.395", "H -2.967 -1.859 2.055", "H -2.761 2.878 -1.957", "H 1.123 -1.983 -0.331", "H 1.286 -2.562 1.093", "H -0.742 -1.612 -1.310", "H 0.589 -1.408 2.757"], "saddle 4": ["O 0.928 0.826 -0.744", "Ga -0.398 -0.419 -0.127", "O 0.738 -1.922 -0.160", "O 0.975 -0.845 3.119", "P -1.322 -0.021 -2.706", "O -2.107 -1.231 0.143", "O -0.341 3.281 1.426", "O 2.799 0.658 1.312", "O 2.135 -1.834 -2.459", "O -1.484 -2.566 2.508", "O 0.053 3.257 -1.394", "O -0.592 0.566 1.501", "H 1.605 -1.913 -1.620", "H 0.246 -2.735 0.024", "H -0.664 -2.107 2.769", "H 0.372 -0.252 2.585", "H -2.274 -0.843 -3.350", "H -1.980 1.219 -2.871", "H -1.471 0.388 1.869", "H -0.238 3.433 0.463", "H 1.419 0.438 -1.484", "H 2.324 0.127 1.979", "H 2.148 0.750 0.574", "H -1.751 -2.122 1.666", "H 1.476 -1.647 -3.144", "H 0.957 -0.487 4.018", "H -0.395 0.103 -3.764", "H 0.373 2.327 -1.208", "H -0.792 3.139 -1.853", "H -2.320 -1.863 -0.559", "H -0.419 2.295 1.487"]}, "run_times": ["search by a learned potential (OrbMol-v2) plus a model of solvation (31 atoms): 849 s on 32 vCPUs (Intel Xeon).", "convergence of saddles, with the descents to their ends, by B3LYP-D4 in C-PCM water, in PySCF, 5 runs (31 atoms): 938 to 1,243 s each on 16 vCPUs (AMD EPYC).", "relaxation of the lowest candidates by B3LYP-D4 in C-PCM water, in PySCF, 5 runs (31 atoms): 452 to 917 s each on 16 vCPUs (AMD EPYC, Intel Xeon).", "search by a learned potential (OrbMol-v2) plus a model of solvation, 5 runs (11 to 31 atoms): 83 to 1,286 s each on 16 vCPUs (AMD EPYC, Intel Xeon).", "vibrations by B3LYP-D4 in C-PCM water, in PySCF, 8 runs (31 atoms): 724 to 1,337 s each on 32 vCPUs (AMD EPYC, Intel Xeon).", "def2-TZVPD single points in PySCF, in four functionals in SMD water, and in ωB97M-V also in C-PCM and a vacuum, 10 runs (31 atoms): 666 to 1,100 s each on 8 vCPUs (AMD EPYC, Intel Xeon).", "relaxation of the lowest candidates by B3LYP-D4 in C-PCM water, in PySCF, 5 runs (3 to 20 atoms): 14 to 267 s each on 4 vCPUs (AMD EPYC).", "vibrations by B3LYP-D4 in C-PCM water, in PySCF, 4 runs (3 to 11 atoms): 7 to 197 s each on 4 vCPUs (AMD EPYC).", "vibrations by B3LYP-D4 in C-PCM water, in PySCF (20 atoms): 323 s on 16 vCPUs (AMD EPYC).", "search by a learned potential (OrbMol-v2) plus a model of solvation, 3 runs (3 to 10 atoms): 10 to 220 s each on 4 vCPUs (AMD EPYC).", "def2-TZVPD single points in PySCF, in four functionals in SMD water, and in ωB97M-V also in C-PCM and a vacuum, 5 runs (3 to 20 atoms): 18 to 290 s each on 4 vCPUs (AMD EPYC, Intel Xeon)."]}